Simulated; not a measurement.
{"material": "amorphous SiO₂/largely crystalline HfO₂ with an oxide layer of 75% Tc and 25% Ba", "family": "dipole layers between amorphous silica and largely crystalline hafnia", "design": {"dopant": "Tc", "codopant": "Ba", "share": 25}, "added_cations_1e14_per_cm2": {"Ba": 1.81, "Tc": 5.44}, "method": "Learned potentials made this structure. NEP89 quenched the two films, and PET-MAD relaxed them, and then, with every mass set to 25 u, melted the middle of the stack at 5000 K, held it at 3200 K for 4.5 ps, cooled it to 1400 K in 9 ps and then to 100 K, and relaxed it. r²SCAN at 500 eV (PAW, Γ point, dipole correction) then relaxed it for up to 12 steps, towards 0.12 eV/Å. Atoms tagged 0 stayed where the potentials put them, and those tagged 2 moved as one body. The undoped stacks' and crystalline oxides' values were calculated beforehand in the DFT code, with the same PAW files. A threshold shift is the vacuum step of a blank, which is the same stack with a layer of HfO₂, less this stack's. In trials with Tc alone, no chain of bonds joined the silica to the hafnia in 8 of 11 cells. The shift of such a cell is that of two separate faces with the oxide between them, and not of a bonded gate stack.", "check_against_measurements": "This method missed its check: for six elements, differences between mean shifts were 0.32 V off, where 0.25 was allowed and predicting no change gives 0.44. That supports a large change's direction, and not its size. The other quantities are unchecked. No measured shift was compared for Ba. No measured shift was compared for Tc.", "limits": "There is no silicon channel, gate metal or fixed charge, and the layer was put at the interface by hand. The potentials have no explicit long-range electrostatics. PET-MAD's energies favour large dipoles more than r²SCAN's do, so it probably exaggerates differences between layers. The slab's free faces can set its gap. The melt's height is fixed by an assumed volume for each oxide, which the added thickness mostly repeats.", "note": "This is one small glass. Its step scatters from glass to glass by 0.6 to 1.2 V, depending on the layer, so only the mean of many is a prediction. A state's shares are as the DFT code divides it among the atoms, and another division would give other shares.", "zero_of_the_shifts": "The blank only adds HfO₂ to HfO₂, which should shift nothing, yet its vacuum step lies 0.26 ± 0.05 V from that of the stack with no layer, for an unknown cause. So the zero of these shifts is unsure by about that much, and those from the blank were mostly more negative than the measured ones.", "r2SCAN": {"vacuum_step_hafnia_less_silica_eV": -0.901, "slab_gap_eV": 0.607, "highest_filled_state_shares": {"O": 0.95, "Si": 0.0, "Hf": 0.05, "Tc": 0.0, "Ba": 0.0}, "lowest_empty_state_shares": {"O": 0.47, "Si": 0.0, "Hf": 0.04, "Tc": 0.48, "Ba": 0.0}, "threshold_shift_V": -0.921, "largest_force_left_eV_per_angstrom": 0.087, "dopants": {"Ba": {"effective_coordination_number": 4.76, "oxygen_bond_angstrom": 2.654, "share_of_its_oxygens_on_Si": 0.27, "share_of_its_oxygens_on_Hf": 0.45}, "Tc": {"effective_coordination_number": 4.16, "oxygen_bond_angstrom": 1.743, "share_of_its_oxygens_on_Si": 0.0, "share_of_its_oxygens_on_Hf": 0.63}}, "Si_O_Si_bridges": 47, "oxygens_on_one_Si": 2, "O_O_bonds": 0}, "structure_from_the_learned_potentials": {"cell_angstrom": [10.5, 10.5, 32.0], "elements": "O O Si O O O O O O Si Si Si Si O O Si O Si O O O Si Si O O Si O O Si O O O O Si O Si Si O O Si O O O O O O O O Si O O O Si O O O O Si Si Si Si O Si Si O O O O O Si O O Hf O O Hf O Hf Hf O O O Hf Hf O O Hf O Hf O Hf O O O Hf O Hf O O O O O Hf O O O O O O O O O O O O O O O O Hf O O Hf Hf O O O Hf O O Hf Hf O O O Hf O O Hf Hf O Hf Hf Hf O O O O Tc O O O O O Tc O O O O Tc Tc Ba O Tc O O Tc O O O O Ba O O O", "tags": "1100100101001000111011101110101010011110011010010110010101100001001110102121212121212111222222121111122122221112111121111112112222112222122121221111111111111111111111111111111", "positions_angstrom": [[1.321, 10.284, 17.902], [4.383, 8.429, 10.053], [0.344, 5.976, 6.361], [9.718, 9.804, 5.55], [7.98, 2.89, 12.438], [4.152, 6.838, 8.048], [7.251, 0.693, 5.434], [9.334, 4.375, 10.862], [0.529, 8.757, 7.668], [6.913, 9.844, 11.483], [0.458, 9.596, 9.04], [3.5, 6.407, 6.621], [5.698, 5.599, 11.819], [6.832, 5.11, 6.911], [0.654, 3.058, 8.092], [5.507, 4.121, 6.779], [6.85, 10.319, 9.935], [9.481, 8.439, 11.236], [7.889, 5.79, 9.235], [6.113, 8.684, 8.054], [1.493, 2.441, 10.582], [5.612, 3.607, 9.815], [8.516, 5.751, 10.738], [4.323, 5.068, 6.164], [0.185, 8.93, 12.22], [1.658, 9.437, 11.705], [5.144, 4.416, 12.783], [5.189, 3.599, 8.287], [0.44, 2.083, 9.413], [5.562, 2.706, 5.907], [7.309, 5.81, 11.833], [8.28, 10.356, 7.637], [7.539, 0.461, 12.424], [6.818, 10.139, 8.32], [4.544, 0.043, 5.517], [1.635, 2.049, 12.194], [4.57, 2.935, 12.398], [5.453, 9.489, 12.105], [9.595, 9.234, 9.831], [5.759, 1.071, 6.071], [3.595, 9.379, 7.668], [4.93, 6.942, 12.214], [7.151, 3.132, 9.984], [9.48, 6.137, 7.29], [4.76, 2.641, 10.806], [8.721, 3.647, 7.641], [3.735, 7.748, 5.659], [1.652, 9.238, 10.083], [0.486, 8.895, 6.034], [9.47, 1.952, 10.151], [9.642, 6.86, 11.004], [1.92, 6.02, 6.839], [4.563, 8.34, 8.472], [7.594, 1.619, 14.822], [1.916, 9.595, 5.589], [5.338, 5.129, 10.314], [0.292, 7.362, 5.464], [4.39, 8.345, 11.657], [7.185, 1.765, 13.295], [8.717, 0.44, 6.166], [3.476, 9.358, 6.04], [0.119, 4.393, 5.882], [10.071, 3.192, 6.876], [8.493, 3.0, 10.894], [9.642, 1.796, 6.164], [0.574, 0.648, 8.664], [2.908, 8.559, 12.257], [1.941, 0.438, 12.154], [5.53, 1.938, 13.282], [8.234, 5.179, 7.778], [7.943, 8.612, 11.697], [5.866, 0.78, 7.667], [6.672, 5.908, 25.04], [6.334, 3.164, 22.633], [4.923, 7.021, 24.749], [6.672, 6.992, 20.931], [6.67, 4.535, 26.512], [4.869, 4.864, 22.336], [1.424, 3.244, 26.14], [8.669, 0.385, 20.608], [3.174, 4.535, 26.51], [8.579, 4.176, 17.444], [8.423, 8.494, 26.136], [1.908, 9.562, 22.199], [1.425, 9.749, 24.553], [10.439, 8.907, 22.378], [7.829, 4.26, 22.026], [6.573, 9.152, 21.09], [3.172, 5.908, 25.037], [3.172, 9.785, 26.512], [10.173, 0.661, 25.036], [10.173, 4.537, 26.512], [3.173, 2.094, 26.566], [6.673, 7.344, 26.564], [9.733, 4.356, 19.396], [1.424, 4.499, 24.556], [10.12, 10.303, 19.14], [8.075, 3.247, 20.067], [5.599, 1.168, 20.546], [6.13, 5.569, 17.927], [6.139, 5.011, 20.728], [8.421, 4.499, 24.557], [8.423, 3.244, 26.139], [10.399, 5.86, 22.93], [10.173, 2.096, 26.564], [3.172, 7.344, 26.562], [4.923, 1.773, 24.749], [10.173, 7.347, 26.564], [9.868, 0.776, 22.844], [1.557, 2.483, 22.152], [2.664, 7.646, 18.816], [8.421, 9.749, 24.552], [10.002, 6.204, 18.247], [9.719, 3.346, 22.157], [6.735, 0.506, 22.964], [3.226, 0.518, 22.899], [8.422, 7.024, 24.748], [3.86, 3.204, 21.976], [6.761, 5.825, 22.908], [8.24, 9.755, 22.349], [3.326, 5.491, 20.226], [0.704, 5.118, 20.57], [7.357, 1.474, 19.294], [6.672, 0.658, 25.039], [3.009, 5.571, 22.949], [4.74, 7.011, 21.716], [10.172, 9.787, 26.505], [1.424, 8.494, 26.136], [4.922, 9.746, 24.555], [1.424, 1.776, 24.749], [10.159, 7.166, 21.352], [1.391, 4.596, 22.422], [4.924, 4.497, 24.554], [6.674, 2.094, 26.565], [6.673, 9.785, 26.511], [4.923, 8.492, 26.138], [0.787, 3.771, 17.86], [8.422, 1.775, 24.748], [3.172, 0.658, 25.04], [5.208, 9.736, 19.854], [1.422, 7.024, 24.747], [4.98, 1.616, 22.388], [10.172, 5.909, 25.04], [4.924, 3.243, 26.138], [6.234, 2.734, 17.845], [0.978, 10.226, 15.116], [8.187, 6.898, 16.436], [2.543, 2.078, 16.385], [3.378, 7.192, 20.28], [8.681, 5.707, 20.627], [2.906, 2.304, 19.119], [6.154, 0.05, 18.297], [7.579, 7.566, 18.946], [9.46, 9.079, 17.321], [6.837, 4.26, 17.172], [9.997, 8.394, 19.673], [1.323, 7.828, 16.346], [8.888, 1.034, 18.11], [10.481, 2.334, 19.854], [0.086, 1.806, 21.558], [8.903, 7.502, 17.843], [5.304, 1.004, 15.965], [3.443, 9.364, 20.774], [2.447, 3.157, 17.739], [3.468, 9.551, 16.151], [0.441, 2.41, 13.146], [1.774, 9.44, 16.397], [1.917, 7.564, 21.442], [3.563, 4.393, 17.469], [0.971, 0.213, 20.787], [8.293, 7.765, 21.98], [10.064, 2.078, 15.394], [6.434, 4.288, 15.541], [3.034, 2.722, 12.769], [5.073, 7.695, 19.453]]}, "structure_after_r2SCAN": {"cell_angstrom": [10.5, 10.5, 32.0], "elements": "O O Si O O O O O O Si Si Si Si O O Si O Si O O O Si Si O O Si O O Si O O O O Si O Si Si O O Si O O O O O O O O Si O O O Si O O O O Si Si Si Si O Si Si O O O O O Si O O Hf O O Hf O Hf Hf O O O Hf Hf O O Hf O Hf O Hf O O O Hf O Hf O O O O O Hf O O O O O O O O O O O O O O O O Hf O O Hf Hf O O O Hf O O Hf Hf O O O Hf O O Hf Hf O Hf Hf Hf O O O O Tc O O O O O Tc O O O O Tc Tc Ba O Tc O O Tc O O O O Ba O O O", "tags": "1100100101001000111011101110101010011110011010010110010101100001001110102121212121212111222222121111122122221112111121111112112222112222122121221111111111111111111111111111111", "positions_angstrom": [[1.477, 10.356, 17.847], [4.384, 8.443, 10.052], [0.344, 5.976, 6.361], [9.718, 9.804, 5.55], [8.026, 2.943, 12.409], [4.152, 6.838, 8.048], [7.251, 0.693, 5.434], [9.363, 4.409, 10.821], [0.529, 8.757, 7.668], [6.925, 9.872, 11.482], [0.458, 9.596, 9.04], [3.5, 6.407, 6.621], [5.716, 5.624, 11.798], [6.832, 5.11, 6.911], [0.654, 3.058, 8.092], [5.507, 4.121, 6.779], [6.857, 10.327, 9.933], [9.488, 8.462, 11.248], [7.892, 5.815, 9.228], [6.113, 8.684, 8.054], [1.541, 2.439, 10.549], [5.637, 3.623, 9.804], [8.53, 5.777, 10.723], [4.323, 5.068, 6.164], [0.198, 8.943, 12.231], [1.669, 9.443, 11.7], [5.141, 4.447, 12.757], [5.189, 3.599, 8.287], [0.465, 2.084, 9.402], [5.562, 2.706, 5.907], [7.328, 5.824, 11.825], [8.28, 10.356, 7.637], [7.554, 0.505, 12.403], [6.818, 10.139, 8.32], [4.544, 0.043, 5.517], [1.673, 2.06, 12.157], [4.602, 2.955, 12.382], [5.464, 9.52, 12.102], [9.598, 9.251, 9.842], [5.759, 1.071, 6.071], [3.595, 9.379, 7.668], [4.959, 6.972, 12.204], [7.18, 3.158, 9.963], [9.48, 6.137, 7.29], [4.798, 2.651, 10.799], [8.721, 3.647, 7.641], [3.735, 7.748, 5.659], [1.651, 9.232, 10.083], [0.486, 8.895, 6.034], [9.503, 1.968, 10.152], [9.648, 6.886, 11.008], [1.92, 6.02, 6.839], [4.563, 8.34, 8.472], [7.678, 1.694, 14.783], [1.916, 9.595, 5.589], [5.361, 5.147, 10.297], [0.292, 7.362, 5.464], [4.405, 8.372, 11.651], [7.241, 1.823, 13.262], [8.717, 0.44, 6.166], [3.476, 9.358, 6.04], [0.119, 4.393, 5.882], [10.071, 3.192, 6.876], [8.528, 3.033, 10.861], [9.642, 1.796, 6.164], [0.574, 0.648, 8.664], [2.925, 8.581, 12.265], [1.944, 0.446, 12.145], [5.587, 1.99, 13.274], [8.234, 5.179, 7.778], [7.956, 8.647, 11.724], [5.866, 0.78, 7.667], [6.814, 6.027, 24.88], [6.35, 3.362, 22.366], [5.065, 7.14, 24.589], [6.798, 7.185, 20.72], [6.812, 4.654, 26.352], [4.962, 5.078, 22.144], [1.566, 3.363, 25.98], [8.8, 0.576, 20.507], [3.316, 4.654, 26.351], [8.712, 4.273, 17.18], [8.565, 8.613, 25.976], [1.99, 9.658, 22.09], [1.567, 9.868, 24.393], [10.558, 8.966, 22.284], [7.854, 4.446, 21.75], [6.711, 9.333, 20.902], [3.314, 6.027, 24.878], [3.314, 9.904, 26.352], [10.315, 0.78, 24.876], [10.315, 4.656, 26.353], [3.315, 2.213, 26.407], [6.815, 7.463, 26.405], [9.887, 4.463, 19.18], [1.566, 4.618, 24.396], [10.22, 10.42, 18.996], [8.173, 3.427, 19.793], [5.625, 1.327, 20.423], [6.318, 5.679, 17.734], [6.239, 5.2, 20.512], [8.563, 4.618, 24.397], [8.565, 3.363, 25.98], [10.58, 5.874, 22.726], [10.315, 2.215, 26.404], [3.314, 7.463, 26.403], [5.065, 1.892, 24.59], [10.315, 7.466, 26.404], [10.044, 0.779, 22.73], [1.477, 2.62, 22.098], [2.811, 7.631, 18.627], [8.563, 9.868, 24.392], [10.128, 6.33, 18.112], [9.451, 3.138, 21.944], [6.83, 0.674, 22.791], [3.333, 0.644, 22.718], [8.564, 7.142, 24.588], [3.784, 3.44, 22.019], [6.87, 5.98, 22.718], [8.334, 9.902, 22.227], [3.445, 5.612, 20.254], [0.828, 5.016, 20.418], [7.438, 1.596, 19.149], [6.814, 0.777, 24.88], [3.181, 5.876, 22.829], [4.891, 7.221, 21.538], [10.314, 9.906, 26.346], [1.566, 8.613, 25.976], [5.064, 9.865, 24.395], [1.566, 1.895, 24.589], [10.257, 7.271, 21.243], [1.734, 4.721, 22.249], [5.066, 4.616, 24.394], [6.816, 2.213, 26.406], [6.815, 9.904, 26.351], [5.065, 8.611, 25.978], [0.868, 3.838, 17.637], [8.564, 1.894, 24.588], [3.314, 0.777, 24.88], [5.277, 9.892, 19.741], [1.564, 7.143, 24.588], [5.034, 1.81, 22.265], [10.314, 6.028, 24.88], [5.066, 3.362, 25.978], [6.332, 2.839, 17.687], [1.137, 10.408, 15.071], [8.372, 7.066, 16.234], [2.917, 2.28, 16.402], [3.487, 7.338, 20.141], [8.825, 5.838, 20.442], [3.029, 2.736, 19.132], [6.241, 0.175, 18.194], [7.705, 7.702, 18.751], [9.616, 9.225, 17.185], [6.966, 4.343, 16.98], [10.086, 8.524, 19.548], [1.372, 7.927, 16.203], [8.944, 1.118, 17.972], [10.572, 2.387, 19.69], [0.093, 1.897, 21.416], [9.043, 7.637, 17.664], [5.421, 0.971, 15.864], [3.494, 9.438, 20.615], [2.604, 3.427, 17.659], [3.572, 9.572, 16.107], [0.472, 2.466, 13.083], [1.875, 9.521, 16.316], [1.972, 7.668, 21.261], [3.556, 4.785, 17.384], [1.038, 0.333, 20.682], [8.394, 7.91, 21.82], [10.122, 2.247, 15.321], [6.539, 4.389, 15.363], [3.072, 2.706, 12.755], [5.166, 7.878, 19.273]]}, "run_times": ["melt and quench of 2 cells with the learned potential PET-MAD, 64 runs (175 atoms): 2,248 to 10,662 s each on 4 vCPUs (AMD EPYC, Intel Xeon).", "r²SCAN relaxation, 127 runs (175 atoms): 218 to 2,602 s each on 16 vCPUs (AMD EPYC, Intel Xeon).", "HSE06 single point, 2 runs (175 atoms): 895 to 1,028 s each on 16 vCPUs (AMD EPYC)."]}